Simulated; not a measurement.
{"series": "Pt on Al's site in Al2O3, at each charge, as a scatterer of heat", "what_changes": "the charge", "about": "These values are gathered from the members' own records, and the series may have further members that aren't given here. A pair of members is compared in the methods that have both. The methods disagree on it if two put it in opposite orders, each by more than any stated margin, and it's otherwise too close to tell if one is within that margin. Signs are counted likewise. A percentage is null where the mean size is within the margin. Agreement between methods doesn't show that they're right.", "quantities": [{"quantity": "the thermal resistivity that 1e20 defects per cm³ add at 300 K, in m K/kW", "methods_and_checks": ["Each value is from VASP's force constants in that method, our T-matrix for one defect, and phono3py's Boltzmann equation, with our own sum over the three lowest branches. HSE06 and PBEsol take part of their force constants from r²SCAN, so the three aren't independent. Scattering by free carriers is left out, and for dopants that give them the measured added resistivity is typically four times r²SCAN's. For other impurities r²SCAN's is typically off by a factor of 1.6, either way. Both missed our pass mark of 1.5. Defects nearly always lower the conductivity, so the tally of signs says little here."], "members": [{"member": "a charge of +1", "r²SCAN": 13.4, "HSE06": 13.5, "PBEsol": 13.9}, {"member": "a charge of −3", "note": "In r²SCAN the guest has moved 1.0 Å off the site of the Al that it replaces, so it isn't a plain substitution.", "r²SCAN": 23.7, "HSE06": 23.8, "PBEsol": 24.7}], "agreement": {"all methods": {"on_each_member's_sign": {"agree": 2, "disagree": 0}, "on_each_pair's_order": {"agree": 1, "disagree": 0}}, "HSE06 against r²SCAN": {"on_each_member's_sign": {"agree": 2, "disagree": 0}, "on_each_pair's_order": {"agree": 1, "disagree": 0}, "mean_difference": 0.1, "mean_absolute_difference_as_percent_of_the_mean_size": 0.5, "mean_absolute_difference_in_changes_between_members_as_percent_of_their_mean_size": 0.0}, "PBEsol against r²SCAN": {"on_each_member's_sign": {"agree": 2, "disagree": 0}, "on_each_pair's_order": {"agree": 1, "disagree": 0}, "mean_difference": 0.75, "mean_absolute_difference_as_percent_of_the_mean_size": 4.0, "mean_absolute_difference_in_changes_between_members_as_percent_of_their_mean_size": 4.9}}}, {"quantity": "the fall in the conductivity, as a mean over directions, at 300 K with 1e20 defects per cm³, in per cent", "methods_and_checks": ["Each value is from VASP's force constants in that method, our T-matrix for one defect, and phono3py's Boltzmann equation, with our own sum over the three lowest branches. HSE06 and PBEsol take part of their force constants from r²SCAN, so the three aren't independent. Scattering by free carriers is left out, and for dopants that give them the measured added resistivity is typically four times r²SCAN's. For other impurities r²SCAN's is typically off by a factor of 1.6, either way. Both missed our pass mark of 1.5. Defects nearly always lower the conductivity, so the tally of signs says little here."], "members": [{"member": "a charge of +1", "r²SCAN": 34.3, "HSE06": 33.1, "PBEsol": 33.4}, {"member": "a charge of −3", "note": "In r²SCAN the guest has moved 1.0 Å off the site of the Al that it replaces, so it isn't a plain substitution.", "r²SCAN": 47.9, "HSE06": 46.6, "PBEsol": 47.0}], "agreement": {"margin": 1.0, "all methods": {"on_each_member's_sign": {"agree": 2, "disagree": 0}, "on_each_pair's_order": {"agree": 1, "disagree": 0}}, "HSE06 against r²SCAN": {"on_each_member's_sign": {"agree": 2, "disagree": 0}, "on_each_pair's_order": {"agree": 1, "disagree": 0}, "mean_difference": -1.25, "mean_absolute_difference_as_percent_of_the_mean_size": 3.0, "mean_absolute_difference_in_changes_between_members_as_percent_of_their_mean_size": 0.7}, "PBEsol against r²SCAN": {"on_each_member's_sign": {"agree": 2, "disagree": 0}, "on_each_pair's_order": {"agree": 1, "disagree": 0}, "mean_difference": -0.9, "mean_absolute_difference_as_percent_of_the_mean_size": 2.2, "mean_absolute_difference_in_changes_between_members_as_percent_of_their_mean_size": 0.0}}}, {"quantity": "the guest's mean stiffness against being moved alone, as a change in per cent from that of the atom that it replaces", "methods_and_checks": ["Each value is from VASP's force constants in that method, our T-matrix for one defect, and phono3py's Boltzmann equation, with our own sum over the three lowest branches. HSE06 and PBEsol take part of their force constants from r²SCAN, so the three aren't independent. Scattering by free carriers is left out, and for dopants that give them the measured added resistivity is typically four times r²SCAN's. For other impurities r²SCAN's is typically off by a factor of 1.6, either way. Both missed our pass mark of 1.5."], "members": [{"member": "a charge of +1", "r²SCAN": 137.0, "HSE06": 155.0, "PBEsol": 147.0}, {"member": "a charge of −3", "note": "In r²SCAN the guest has moved 1.0 Å off the site of the Al that it replaces, so it isn't a plain substitution.", "r²SCAN": -2.0, "HSE06": -2.0, "PBEsol": -2.0}], "agreement": {"margin": 2.0, "all methods": {"on_each_member's_sign": {"agree": 1, "disagree": 0, "too_close_to_tell": 1}, "on_each_pair's_order": {"agree": 1, "disagree": 0}}, "HSE06 against r²SCAN": {"on_each_member's_sign": {"agree": 1, "disagree": 0, "too_close_to_tell": 1}, "on_each_pair's_order": {"agree": 1, "disagree": 0}, "mean_difference": 9.0, "mean_absolute_difference_as_percent_of_the_mean_size": 12.9, "mean_absolute_difference_in_changes_between_members_as_percent_of_their_mean_size": 12.9}, "PBEsol against r²SCAN": {"on_each_member's_sign": {"agree": 1, "disagree": 0, "too_close_to_tell": 1}, "on_each_pair's_order": {"agree": 1, "disagree": 0}, "mean_difference": 5.0, "mean_absolute_difference_as_percent_of_the_mean_size": 7.2, "mean_absolute_difference_in_changes_between_members_as_percent_of_their_mean_size": 7.2}}}]}